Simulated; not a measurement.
{"property": "hyperfine couplings of a paramagnetic defect, as ESR and ENDOR would see them", "host": "polar orthorhombic HfO₂", "formula": "HfO2", "defect": "Al on a site of Hf next to an interstitial H", "symbol": "Al_Hf–H_i", "charge": -1, "spin_S": "1/2", "method": "Every coupling is calculated by DFT, and not measured, in the plane-wave PAW program VASP 6.6.1 (a patched build), with the tensors as in Szász, Hornos, Marsman and Gali (Phys. Rev. B 88, 075202). Each is under its method's name: the screened hybrid HSE06; DD-PBE0, an unscreened hybrid with a share of 1/ε∞ = 0.212 of exact exchange (with ε∞ from r²SCAN in our DFT code); the meta-GGA r²SCAN; or the GGA PBEsol. With less exact exchange a trapped carrier tends to spread further. The cell has 144 sites, on r²SCAN's lattice from our DFT code, with the Γ point alone, a cutoff of 400 eV and the PAW files Al_GW, H, Hf_sv and O. The starting structure and the spin came from an earlier search over sites, shapes and spins, in r²SCAN and HSE06 in our DFT code. HSE06 relaxed it at that spin, aiming at forces under 0.05 eV/Å. Each method was then made self-consistent at that one structure and spin, from HSE06's orbitals. The contact term includes VASP's perturbative term for the core's polarisation at O, which VASP finds with a GGA's potential in every method. It leaves out the frozen core's polarisation at Al and Hf. No quadrupole coupling is given for Hf, as the field gradient there depends too much on the PAW file or on spin–orbit coupling. The calculation is scalar-relativistic, with no spin–orbit coupling, and so has no g shift and no orbital term. It has no vibrations either. Nuclear spins, moments and abundances are from EasySpin's table, after Stone (IAEA INDC(NDS)-0658 and 0650).", "lab_check": "Couplings of a host's own d metal, or of a guest like it, with spin in its d shell are hardly checked, and may be as poor as those of other transition metals. For transition-metal guests' own nuclei, the method missed its check against 28 measured couplings: HSE06's median error in a coupling's size was 39%, with 8 within 30%. DD-PBE0's was 39%, r²SCAN's 51% and PBEsol's 48%. Even the 16 d³ and d⁵ ions of V to Fe, which have little orbital moment, were all too small in size in HSE06, by 30 to 57%. The 5 d⁷ and d⁸ ions of Co, Ni and Cu, whose orbital term is left out, were all too large, by 15 to 216%. For nuclei other than transition-metal guests' own, the method passed its check against 73 measured couplings of 45 centres: HSE06's median error in a coupling's size was 7%, with 65 within 30%. DD-PBE0's was 7%, r²SCAN's 10% and PBEsol's 19%. HSE06's median error in 16 measured quadrupole couplings' sizes was 8%, and 58 of 71 centres had the point group of their source's model. Signs weren't checked, and many of the measured values were read from abstracts or from others' tables. Another 8 measured centres have no finished calculation.", "known_error": "In tests in HSE06 on a few centres, the largest coupling of the atom with the most spin changed by up to 7% in a cell twice as large (5 centres, in SiC, AlN, Si₃N₄ and HfO₂), by up to 3% with a higher cutoff and finer grids (9 centres), and by under 1% when relaxed further (10). In the first two of those tests, weaker couplings changed by up to 11% and 6%. All of those were at the Γ point. For five more centres in smaller cells of InGaZnO₄, In₂O₃ and ZnO, three of them at a mean-value point, the higher cutoff and finer grids changed none by over 4%. In narrower gaps the spin reaches further, and the errors are larger: for Se⁺ in Si, in PBEsol, 512 sites on a mesh changed the nearest Si's coupling by about 20%, and a weaker one by over a factor of two. Each PAW file was tested on a few small radicals or free ions, against all-electron X2C in PySCF in the same functional, with the coupling's operator by our own code. Each isotope below has VASP's error in a for the worst test with s-like spin, and for the worst with pure p or d spin, whose a comes from polarisation alone, where there was such a test. Those errors are percentages of the all-electron HSE06 value, and a positive one lies on the side away from zero. With p or d spin, much of r²SCAN's and PBEsol's difference from HSE06 in a is this error in the core's treatment, so b and the atoms' spins compare the functionals more fairly. The field gradients weren't tested in that way. Quadrupole couplings of B, Zn, Ga, Ge and In may be somewhat off. Searching 61 defects again, with three times the random moves, found a lower state at 7 of their 183 stable charges (4%).", "definitions": "Couplings are for H = S·A·I, with the state's whole spin S, and include the sign of the isotope's magnetic moment. The isotropic part a is the contact term. The axial part b is half of the dipolar principal value of largest size, so an axial tensor has a + 2b along its axis and a − b across it. At g = 2, 28.0 MHz splits a line by 1 mT. Vzz is the electric field gradient's principal value of largest size, and η is |Vxx − Vyy|/|Vzz|. In the methods other than HSE06, b and Vzz are from the principal values whose axes lie nearest to HSE06's. An atom's spin is the net spin, in electrons, of all the space that is nearer to it than to any other atom, so a vacancy's is shared among its neighbours. The parts by angular momentum are those within its PAW sphere, which misses much of a diffuse orbital and can take in some of a neighbour's. Places are in Å from the defect's middle. They and the axes are in the Cartesian frame of the primitive cell below. A small v is a vacancy.", "notes": ["In the search this charge was never the lowest, at any Fermi level in the gap, so it would be seen only out of equilibrium, as after light or irradiation.", "Spin lies in the d shell of Hf. Except in high-spin d⁵ and octahedral d³, the missing orbital term can change its couplings by up to a factor of three, or even their sign.", "The quadrupole coupling of Al may be somewhat too small, through its PAW file.", "In the search for starts this host's cell held electrons even around isovalent Zr, so a weakly held electron may be partly the host's own."], "structure_in_HSE06": {"in_words": "One Al lies 0.44 Å from a 7-fold site of Hf, with 6 O at 1.87 to 2.04 Å and 1 H at 2.16 Å. One H lies between the sites, with 1 O at 0.98 Å. Those two atoms are 2.16 Å apart.", "atoms_as_element_x_y_z_spin": ["Al -0.84 -0.22 0.65 0.00", "H 0.84 0.22 -0.65 0.01", "O 0.32 1.00 -0.34 0.06", "O 1.28 -1.35 -1.05 0.00", "O -1.08 0.75 2.22 0.02", "O -1.80 -1.55 1.66 0.00", "O -2.27 0.72 -0.23 0.00", "O -1.44 -1.52 -0.81 0.00", "O 0.75 -1.18 1.51 0.00", "O 2.99 0.76 -0.38 0.01", "Hf 2.56 -0.25 -2.22 0.00", "O 1.58 1.43 -2.87 0.00", "Hf 2.05 2.40 0.50 0.28", "Hf -0.18 2.43 -2.21 0.00", "Hf -0.14 2.46 2.85 0.22"]}, "spin_on_all_atoms_by_element": {"HSE06": {"Al": 0.0, "H": 0.01, "Hf": 0.63, "O": 0.36}, "DD-PBE0": {"Al": 0.0, "H": 0.01, "Hf": 0.63, "O": 0.36}, "r²SCAN": {"Al": 0.0, "H": 0.01, "Hf": 0.63, "O": 0.36}, "PBEsol": {"Al": 0.0, "H": 0.01, "Hf": 0.63, "O": 0.36}}, "isotopes": {"¹H": {"I": "1/2", "γ/2π_MHz/T": 42.577, "natural_abundance_percent": 99.9885, "tests_on_radicals": {"with s-like spin": {"all_electron_a_in_HSE06_MHz": 1440, "VASP's_error_percent": {"HSE06": 0, "r²SCAN": 1, "PBEsol": 0}}}}, "²⁷Al": {"I": "5/2", "γ/2π_MHz/T": 11.103, "Q_barn": 0.1466, "natural_abundance_percent": 100.0, "tests_on_radicals": {"with s-like spin": {"all_electron_a_in_HSE06_MHz": 640, "VASP's_error_percent": {"HSE06": -1, "r²SCAN": -5, "PBEsol": 0}}, "with pure p spin": {"all_electron_a_in_HSE06_MHz": -118, "VASP's_error_percent": {"HSE06": 4, "r²SCAN": 11, "PBEsol": -4}}, "VASP's_error_in_b_in_HSE06_percent": 0}}, "¹⁷O": {"I": "5/2", "γ/2π_MHz/T": -5.774, "Q_barn": -0.0256, "natural_abundance_percent": 0.038, "tests_on_radicals": {"with s-like spin": {"all_electron_a_in_HSE06_MHz": -275, "VASP's_error_percent": {"HSE06": 3, "r²SCAN": 15, "PBEsol": 6}}, "with pure p spin": {"all_electron_a_in_HSE06_MHz": -58.8, "VASP's_error_percent": {"HSE06": 5, "r²SCAN": 69, "PBEsol": 19}}, "VASP's_error_in_b_in_HSE06_percent": 2}}, "¹⁷⁷Hf": {"I": "7/2", "γ/2π_MHz/T": 1.728, "Q_barn": 3.37, "natural_abundance_percent": 18.6, "tests_on_radicals": {"with pure d spin": "none", "with s-like spin": {"all_electron_a_in_HSE06_MHz": 511, "VASP's_error_percent": {"HSE06": 10, "r²SCAN": 10, "PBEsol": 12}}, "VASP's_error_in_b_in_HSE06_percent": -7}}}, "about_the_shells": "No symmetry was imposed on the runs. The approximate point group has those of the crystal's operations that keep the nearby atoms within 0.07 Å (0.2 Å in a flexible network, if its bonds match), and the main spins and their couplings within 15%, in HSE06 or on a mesh if one was run. Spins and tensors are averaged over it, since the supercell and its k-point often have less symmetry than the defect. Where they split like nuclei by more than that, the group found is too low. A shell is the nuclei of one element that lie about as far from the defect's middle and whose principal values match within about 5% of the largest, by symmetry or by chance. Its values are their mean, and its place, neighbours and axis are those of one of them. Only the defect's own atoms, those with the most spin and the most strongly coupled are given, and none that lies nearly as close to the defect's image in the next cell. The values are for one frozen structure, whose spin can be gathered on fewer atoms than ESR finds. A real centre that hops or tunnels between like distortions shows their average, and one on another of the host's sites may differ.", "approximate_point_group": "C1", "shells": [{"nucleus": "¹H", "count": 1, "role": "the defect's own", "place_Å": "0.84 0.22 -0.65", "from_the_nearest_atom_with_the_most_spin_Å": 2.74, "neighbours": "1 O at 0.98 Å and 1 Hf at 2.38 Å", "spin_on_each_atom": {"HSE06": 0.01, "DD-PBE0": 0.01, "r²SCAN": 0.01, "PBEsol": 0.01}, "spin_in_its_sphere_in_HSE06": {"s": 0.005}, "isotropic_a_MHz": {"HSE06": 20.1, "DD-PBE0": 20.1, "r²SCAN": 21.0, "PBEsol": 17.8}, "axial_b_MHz": {"HSE06": 1.61, "DD-PBE0": 1.59, "r²SCAN": 1.57, "PBEsol": 1.42}, "principal_values_in_HSE06_MHz": [23.3, 18.9, 18.0], "axis_of_b_in_HSE06": "0.01 0.81 0.59"}, {"nucleus": "²⁷Al", "count": 1, "role": "the defect's own", "place_Å": "-0.84 -0.22 0.65", "from_the_nearest_atom_with_the_most_spin_Å": 3.9, "neighbours": "6 O at 1.87 to 2.04 Å", "spin_on_each_atom": {"HSE06": 0.0, "DD-PBE0": 0.0, "r²SCAN": 0.0, "PBEsol": 0.001}, "isotropic_a_MHz": {"HSE06": 1.23, "DD-PBE0": 1.2, "r²SCAN": 0.93, "PBEsol": 0.24}, "axial_b_MHz": {"HSE06": 0.35, "DD-PBE0": 0.34, "r²SCAN": 0.34, "PBEsol": 0.32}, "principal_values_in_HSE06_MHz": [1.93, 1.09, 0.68], "axis_of_b_in_HSE06": "0.23 0.91 0.35", "quadrupole_coupling_eQVzz/h_MHz": {"HSE06": 3.01, "DD-PBE0": 3.0, "r²SCAN": 2.87, "PBEsol": 2.92}, "η_in_HSE06": 0.75}, {"nucleus": "¹⁷O", "count": 1, "place_Å": "0.32 1.00 -0.34", "from_the_nearest_atom_with_the_most_spin_Å": 2.37, "neighbours": "1 H at 0.98 Å, 1 Al at 1.95 Å and 2 Hf at 2.37 to 2.40 Å", "spin_on_each_atom": {"HSE06": 0.057, "DD-PBE0": 0.057, "r²SCAN": 0.053, "PBEsol": 0.05}, "spin_in_its_sphere_in_HSE06": {"s": 0.004, "p": 0.003}, "isotropic_a_MHz": {"HSE06": -38.4, "DD-PBE0": -38.6, "r²SCAN": -42.3, "PBEsol": -36.1}, "core's_part_of_a_in_HSE06_MHz": -0.3, "axial_b_MHz": {"HSE06": -1.1, "DD-PBE0": -1.1, "r²SCAN": -1.33, "PBEsol": -0.97}, "principal_values_in_HSE06_MHz": [-40.6, -37.5, -37.2], "axis_of_b_in_HSE06": "-0.13 0.62 0.77", "quadrupole_coupling_eQVzz/h_MHz": {"HSE06": -4.88, "DD-PBE0": -4.86, "r²SCAN": -4.95, "PBEsol": -4.42}, "η_in_HSE06": 0.77}, {"nucleus": "¹⁷⁷Hf", "count": 1, "place_Å": "2.49 4.80 2.92", "from_the_nearest_atom_with_the_most_spin_Å": 3.44, "neighbours": "7 O at 2.05 to 2.23 Å", "spin_on_each_atom": {"HSE06": 0.018, "DD-PBE0": 0.019, "r²SCAN": 0.021, "PBEsol": 0.026}, "spin_in_its_sphere_in_HSE06": {"s": 0.001, "d": 0.017}, "isotropic_a_MHz": {"HSE06": 31.4, "DD-PBE0": 31.7, "r²SCAN": 28.3, "PBEsol": 31.1}, "axial_b_MHz": {"HSE06": -0.91, "DD-PBE0": -0.94, "r²SCAN": -0.89, "PBEsol": -1.11}, "principal_values_in_HSE06_MHz": [32.8, 31.8, 29.6], "axis_of_b_in_HSE06": "-0.60 0.36 0.72"}, {"nucleus": "¹⁷O", "count": 1, "place_Å": "0.97 3.98 1.71", "from_the_nearest_atom_with_the_most_spin_Å": 2.27, "neighbours": "4 Hf at 2.10 to 2.27 Å", "spin_on_each_atom": {"HSE06": 0.093, "DD-PBE0": 0.092, "r²SCAN": 0.09, "PBEsol": 0.085}, "spin_in_its_sphere_in_HSE06": {"s": 0.001, "p": 0.024}, "isotropic_a_MHz": {"HSE06": -13.4, "DD-PBE0": -13.1, "r²SCAN": -18.9, "PBEsol": -8.42}, "core's_part_of_a_in_HSE06_MHz": 4.47, "axial_b_MHz": {"HSE06": -6.82, "DD-PBE0": -6.82, "r²SCAN": -6.98, "PBEsol": -6.12}, "principal_values_in_HSE06_MHz": [-27.1, -6.89, -6.34], "axis_of_b_in_HSE06": "0.45 0.77 0.46", "quadrupole_coupling_eQVzz/h_MHz": {"HSE06": 1.1, "DD-PBE0": 1.09, "r²SCAN": 1.08, "PBEsol": 1.0}, "η_in_HSE06": 0.92}, {"nucleus": "¹⁷⁷Hf", "count": 1, "place_Å": "-0.14 2.46 2.85", "from_the_nearest_atom_with_the_most_spin_Å": 3.22, "neighbours": "7 O at 2.04 to 2.26 Å", "spin_on_each_atom": {"HSE06": 0.218, "DD-PBE0": 0.216, "r²SCAN": 0.214, "PBEsol": 0.198}, "spin_in_its_sphere_in_HSE06": {"s": 0.001, "p": 0.004, "d": 0.171}, "isotropic_a_MHz": {"HSE06": 0.47, "DD-PBE0": 1.81, "r²SCAN": -3.15}, "axial_b_MHz": {"HSE06": 8.07, "DD-PBE0": 8.24, "r²SCAN": 7.08, "PBEsol": 8.03}, "principal_values_in_HSE06_MHz": [16.6, -9.41, -5.79], "axis_of_b_in_HSE06": "-0.06 0.22 0.97"}, {"nucleus": "¹⁷⁷Hf", "count": 1, "role": "the one with the most spin in HSE06", "place_Å": "2.05 2.40 0.50", "neighbours": "7 O at 2.05 to 2.44 Å", "spin_on_each_atom": {"HSE06": 0.284, "DD-PBE0": 0.28, "r²SCAN": 0.274, "PBEsol": 0.244}, "spin_in_its_sphere_in_HSE06": {"s": 0.002, "p": 0.003, "d": 0.244}, "isotropic_a_MHz": {"HSE06": -4.55, "DD-PBE0": -2.11, "r²SCAN": -7.65}, "axial_b_MHz": {"HSE06": 6.37, "DD-PBE0": 6.57, "r²SCAN": 4.86, "PBEsol": 6.5}, "principal_values_in_HSE06_MHz": [-14.3, 8.19, -7.56], "axis_of_b_in_HSE06": "0.98 0.02 -0.21"}, {"nucleus": "¹⁷⁷Hf", "count": 1, "place_Å": "-2.78 4.80 2.91", "from_the_nearest_atom_with_the_most_spin_Å": 5.91, "neighbours": "7 O at 2.03 to 2.27 Å", "spin_on_each_atom": {"HSE06": 0.004, "DD-PBE0": 0.004, "r²SCAN": 0.004, "PBEsol": 0.004}, "spin_in_its_sphere_in_HSE06": {"d": 0.003}, "isotropic_a_MHz": {"HSE06": 13.3, "DD-PBE0": 13.5, "r²SCAN": 12.5, "PBEsol": 13.6}, "axial_b_MHz": {"HSE06": 0.38, "DD-PBE0": 0.39, "r²SCAN": 0.34, "PBEsol": 0.41}, "principal_values_in_HSE06_MHz": [14.0, 13.1, 12.7], "axis_of_b_in_HSE06": "-0.54 0.80 0.27"}], "agreement_between_methods": {"about": "Each is against HSE06. The overlap is 1 − Σ|s − s′|/Σ(|s| + |s′|) over all atoms, and is 1 where their spins are the same. The counts and the mean are over the shells above that have a principal value of 5 MHz or more in HSE06, and the mean is of the changes' sizes, in the principal value whose axis lies nearest to that of HSE06's largest. DD-PBE0 has nearly HSE06's share of exact exchange in this host, so their agreement is little test.", "DD-PBE0": {"overlap_of_the_atoms'_spins": 0.99, "shells_with_the_same_sign_of_a": "7 of 7", "same_strongest_shell": true, "mean_change_in_the_largest_principal_value_percent": 4}, "r²SCAN": {"overlap_of_the_atoms'_spins": 0.98, "shells_with_the_same_sign_of_a": "6 of 7", "same_strongest_shell": true, "mean_change_in_the_largest_principal_value_percent": 13}, "PBEsol": {"overlap_of_the_atoms'_spins": 0.92, "shells_with_the_same_sign_of_a": "6 of 7", "same_strongest_shell": true, "mean_change_in_the_largest_principal_value_percent": 26}}, "host_crystal": {"space_group": "Pca2_1", "primitive_cell_Å": ["0.0000 5.0301 0.0000", "0.0000 0.0000 5.0588", "5.2461 0.0000 0.0000"], "supercell_matrix": [[-2, 1, -1], [1, -2, -1], [-1, -2, 1]], "nearest_image_Å": 12.4}, "run_times": ["a rough start in PBEsol or PBEsol+U, an HSE06 relaxation, and the couplings in HSE06 and then in the three other methods, in VASP (145 atoms): 6,106 s on 16 vCPUs (Intel Xeon)."]}